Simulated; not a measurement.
{"material": "amorphous Sb₃₄P₁₄Te₅₂", "family": "infrared chalcogenide glasses", "design": {"base": "Te", "second": "P", "second_percent": 14, "third": "Sb", "third_percent": 34, "fourth": null, "fourth_percent": 0}, "nominal_atomic_percent": {"P": 14.0, "Sb": 34.0, "Te": 52.0}, "method": "One cell of this glass, which learned potentials quenched from the melt and DFT then relaxed. One cell's values scatter about the glass's. The melts were cooled under a load, which was chosen to bring six trial glasses near their measured densities. So fast a quench leaves more disorder than a real glass has, and the composition may really crystallise or unmix. VASP then calculated the cells in r²SCAN+rVV10 at one k-point, without spin. A cell counts as relaxed if no force is over 0.15 eV/Å. A learned potential proposes how the ions follow a strain or a field, and directions in which it slides are pinned. That can leave one cell's modulus a fifth too high. The moduli are Voigt's averages, an upper bound. Neighbours are counted within 0.4 Å of the sum of their covalent radii but not across four-membered rings, and their means are over the atoms. The mean bond length averages each kind of bond's median. The formation energy is from the elements' crystals and molecules, whose runs had their own cutoff and k-meshes, with no correction. The electrons' responses are plain r²SCAN's. The spectrum is of independent electrons on a finer mesh, with the empty bands raised by HSE06's shift. Tauc's line is fitted where α is 100,000 to 400,000 per cm. The index is at 1550 nm, from that spectrum alone. The index leaves out the defects' absorption, below the Tauc gap or under 0.25 eV in r²SCAN. A nearly gapless cell's index can be a fifth from the others'.", "check_against_measurements": {"summary": "Against measurements on chalcogenide films and glasses, this method's mean error, and its root-mean-square error in a change, were: density 3% low and 4% (32 cases, and 1 with no value); Young's modulus 14% low and 20% (32 cases); index 7% high and 11% (18 cases); dielectric constant κ 4% high and 24% (8 cases, and 2 with no value); Tauc gap 22% low and 29% (27 cases). Over amorphous materials of all sorts, they were 1% high and 2% for 50 bond lengths, and 1% high and 13% for 53 coordination numbers. Between like materials the Tauc gap did no better than predicting no change. There were too few cases to judge dielectric constant κ. No formation energy or thermal conductivity was compared.", "properties": {"density": {"bar": "met", "least_change_taken_as_resolved": "10%"}, "Young's modulus": {"bar": "missed, with an error in a change of 20%, against a bar of 13% and 44% for predicting no change", "least_change_taken_as_resolved": "22%"}, "refractive index": {"bar": "missed, with an error in a change of 11%, against a bar of 3.5% and 22% for predicting no change", "least_change_taken_as_resolved": "13%"}, "mean bond length": {"bar": "missed, with an error in a change of 2.7% among films, against a bar of 2% and 22% for predicting no change", "least_change_taken_as_resolved": "4%"}, "mean coordination number": {"bar": "missed, with an error in a change of 13% (15% among films), against a bar of 10% and 69% for predicting no change", "least_change_taken_as_resolved": "17%"}}, "failed": {"Tauc gap, between like materials": "an error in a change of 29%, against a bar of 9% and 24% for predicting no change"}}, "atoms_in_the_cell": {"P": 14, "Sb": 34, "Te": 52}, "density_g_per_cm3": 5.623, "youngs_modulus_gpa": 24.164, "mean_coordination": 2.74, "mean_bond_length_angstrom": 2.804, "formation_energy_ev_per_atom": 0.027, "bulk_modulus_gpa": 19.202, "shear_modulus_gpa": 9.364, "failures": [], "structure_from_the_learned_potential": {"cubic_cell_side_angstrom": 14.677, "positions_angstrom": {"P": [[9.956, 3.544, 3.577], [10.392, 7.44, 6.116], [12.457, 2.204, 4.954], [11.429, 2.003, 2.979], [11.313, 4.142, 5.366], [8.577, 2.546, 5.046], [12.959, 9.553, 5.961], [9.381, 0.472, 5.237], [10.143, 0.222, 3.201], [12.553, 7.409, 6.241], [9.928, 3.058, 6.798], [11.4, 10.731, 7.008], [9.647, 9.42, 6.724], [11.124, 1.17, 6.436]], "Sb": [[6.365, 14.019, 6.56], [11.676, 12.402, 0.397], [3.744, 6.827, 4.232], [3.804, 9.221, 2.61], [6.356, 7.513, 13.914], [7.605, 11.31, 0.736], [9.469, 5.965, 8.097], [11.792, 5.029, 14.242], [4.547, 11.575, 9.473], [0.732, 3.78, 1.976], [3.246, 2.15, 7.747], [11.241, 2.672, 10.365], [0.614, 4.425, 10.086], [9.921, 13.936, 11.707], [10.141, 9.25, 12.679], [0.325, 10.503, 7.996], [2.138, 14.141, 1.528], [1.727, 1.252, 12.399], [5.64, 13.311, 3.646], [0.919, 6.619, 13.369], [0.995, 10.574, 12.484], [14.158, 14.48, 4.203], [4.62, 2.588, 3.482], [4.998, 2.354, 10.14], [14.333, 7.942, 2.446], [7.427, 0.961, 9.066], [3.436, 7.639, 10.624], [5.666, 0.547, 14.296], [12.32, 6.747, 8.774], [13.366, 13.832, 9.852], [6.982, 9.855, 5.243], [7.464, 5.493, 5.39], [0.312, 5.462, 5.931], [8.307, 3.85, 1.046]], "Te": [[1.291, 8.186, 5.15], [11.719, 13.063, 3.812], [7.168, 13.325, 10.673], [0.372, 7.511, 10.491], [2.127, 6.484, 1.505], [3.716, 9.609, 12.698], [9.341, 7.109, 3.919], [4.825, 12.512, 0.701], [7.526, 10.233, 12.427], [4.723, 5.201, 14.612], [8.304, 11.961, 3.565], [9.168, 13.807, 0.019], [5.643, 2.662, 6.24], [4.1, 14.562, 11.705], [3.043, 0.138, 4.243], [13.026, 4.076, 7.909], [6.543, 7.008, 10.874], [8.945, 6.612, 0.096], [6.079, 5.252, 2.904], [10.536, 2.466, 14.546], [6.534, 4.783, 9.218], [4.316, 10.903, 4.877], [10.731, 14.12, 8.889], [11.996, 9.513, 3.666], [0.924, 11.98, 3.44], [7.126, 11.445, 7.665], [13.305, 8.027, 14.254], [14.372, 13.096, 7.102], [12.376, 10.068, 9.233], [8.687, 8.614, 8.952], [3.748, 13.545, 7.547], [0.027, 10.594, 1.181], [5.603, 7.351, 6.497], [10.974, 5.273, 11.5], [3.514, 9.212, 8.243], [2.458, 5.09, 7.964], [11.943, 11.529, 12.329], [6.927, 1.202, 2.425], [0.693, 1.341, 9.628], [1.564, 12.049, 10.135], [6.587, 3.522, 13.337], [12.519, 0.905, 12.268], [10.362, 9.858, 0.806], [14.235, 0.901, 1.554], [6.503, 8.747, 1.956], [14.359, 4.04, 13.431], [3.321, 1.931, 0.445], [0.657, 13.239, 13.54], [8.731, 1.93, 11.528], [2.913, 4.063, 11.767], [13.092, 5.126, 2.854], [1.662, 3.313, 4.668]]}}, "structure_relaxed_by_dft": {"cubic_cell_side_angstrom": 14.903, "positions_angstrom": {"P": [[10.277, 3.532, 3.59], [10.594, 7.717, 6.354], [12.705, 2.34, 5.231], [11.77, 1.947, 3.215], [11.502, 4.248, 5.395], [8.807, 2.592, 5.055], [13.327, 9.534, 5.953], [9.625, 0.566, 5.448], [10.391, 0.259, 3.424], [12.75, 7.481, 6.453], [10.038, 3.237, 6.859], [11.949, 10.881, 7.0], [10.037, 9.772, 6.97], [11.299, 1.36, 6.712]], "Sb": [[6.42, 14.106, 6.646], [11.785, 12.498, 0.239], [3.829, 6.847, 4.219], [3.975, 9.298, 2.587], [6.452, 7.496, 14.115], [7.711, 11.446, 0.84], [9.686, 6.346, 8.384], [11.891, 5.125, 14.161], [4.487, 11.685, 9.449], [0.736, 3.925, 2.009], [3.22, 2.277, 7.896], [11.032, 2.743, 10.209], [0.809, 4.388, 10.177], [9.766, 14.02, 11.908], [10.169, 9.231, 12.96], [0.576, 11.562, 7.751], [2.213, 14.39, 1.56], [1.876, 1.48, 12.674], [5.709, 13.493, 3.679], [0.93, 6.66, 13.529], [0.982, 11.052, 12.48], [14.206, 14.418, 4.151], [4.841, 2.649, 3.603], [5.035, 2.436, 10.209], [14.598, 8.187, 2.436], [7.442, 0.808, 9.274], [3.356, 7.946, 10.773], [5.747, 0.537, 14.596], [12.499, 6.791, 9.027], [12.953, 13.641, 9.939], [7.07, 9.857, 5.219], [7.501, 5.496, 5.754], [0.166, 5.512, 5.729], [8.52, 3.808, 1.001]], "Te": [[1.393, 8.091, 5.243], [11.771, 13.069, 3.648], [6.997, 13.467, 10.907], [0.467, 7.691, 10.779], [2.164, 6.489, 1.541], [3.686, 10.037, 12.716], [9.368, 7.155, 4.276], [4.976, 12.693, 0.709], [7.576, 10.221, 12.693], [4.879, 5.199, 0.146], [8.389, 12.067, 3.634], [9.353, 14.005, 0.093], [5.756, 2.631, 6.342], [4.163, 14.851, 12.03], [3.2, 0.169, 4.243], [13.218, 4.129, 8.331], [6.735, 7.15, 11.103], [9.039, 6.584, 0.184], [6.437, 5.257, 3.12], [10.88, 2.565, 14.705], [6.723, 4.755, 9.566], [4.411, 10.936, 4.885], [10.348, 13.713, 9.006], [12.178, 9.507, 3.717], [0.964, 12.137, 3.602], [7.074, 11.483, 7.675], [13.705, 8.216, 14.494], [14.246, 14.13, 7.385], [13.196, 10.419, 9.151], [9.146, 9.002, 9.276], [3.718, 13.718, 7.572], [0.226, 10.761, 1.244], [5.592, 7.44, 6.62], [10.723, 5.229, 11.55], [3.182, 9.404, 8.305], [2.578, 5.124, 8.017], [11.823, 11.533, 12.359], [7.052, 1.11, 2.534], [0.927, 1.537, 9.881], [1.641, 12.664, 10.184], [6.649, 3.481, 13.644], [12.586, 1.007, 11.841], [10.534, 9.975, 0.843], [14.554, 0.831, 1.613], [6.708, 8.818, 2.055], [14.467, 4.127, 13.456], [3.403, 1.948, 0.546], [0.633, 13.601, 13.692], [8.685, 1.81, 11.731], [3.271, 4.053, 11.896], [13.405, 5.282, 3.153], [1.759, 3.443, 4.625]]}}, "run_times": ["melt and quench on a learned NEP in LAMMPS, and an anneal on PET-MAD-S 1.6, 6 runs (100 atoms): 796 to 1,068 s each on 4 vCPUs (AMD EPYC).", "r²SCAN+rVV10 relaxation in VASP, 6 runs (100 atoms): 800 to 2,171 s each on 16 vCPUs (AMD EPYC, Intel Xeon).", "r²SCAN response to a field in VASP, 4 runs (100 atoms): 1,385 to 7,873 s each on 16 vCPUs (AMD EPYC, Intel Xeon).", "r²SCAN+rVV10 elastic constants in VASP, 6 runs (100 atoms): 929 to 1,639 s each on 16 vCPUs (AMD EPYC, Intel Xeon).", "HSE06 levels in VASP, 4 runs (100 atoms): 223 to 250 s each on 16 vCPUs (AMD EPYC).", "r²SCAN optical spectrum in VASP, 4 runs (100 atoms): 510 to 893 s each on 16 vCPUs (AMD EPYC, Intel Xeon).", "r²SCAN+rVV10 force constants in VASP, 3 runs (100 atoms): 533 to 821 s each on 16 vCPUs (AMD EPYC, Intel Xeon)."]}